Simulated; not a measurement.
{"formula": "CaEu2SbO6", "space_group": "P2_1/c", "property": "electric field gradients and quadrupole couplings", "method": {"name": "r²SCAN", "program": "dft", "known_error": "In our tests on 74 crystals, none a known magnet or with a U, 83 quadrupole couplings lay typically 10% from the measured ones, but small ones can be far off, and in four salts with nearly degenerate d orbitals Fe's Mössbauer splittings were mostly 1.6 to 3 times too large."}, "notes": ["The gradients are for atoms at rest. Vzz is the tensor's principal value of largest size. A coupling is the size of eQVzz/h, for the isotope's tabulated quadrupole moment Q (Stone, IAEA, INDC(NDS)-0833, 2021). A site's number counts its element's sites in the structure's order.", "Spin–orbit coupling is left out, which can move the gradients at and beside Eu and Sb. In our tests it moved some heavy elements' by next to nothing, and Bi's in Bi₂Se₃ by over half.", "The gradients are those of the magnetic state, whose order, uneven filling of the orbitals or slight distortion can give a site a gradient or an asymmetry that the structure's symmetry forbids. Where it makes a site's atoms differ, the largest is given. An NQR line leaves out the hyperfine field of that order, which would split it.", "The remaining notes are on the crystal's structure and ground state.", "r²SCAN can make the volume of a compound of divalent Eu 5% too small. It also binds trivalent Eu too weakly, by about 0.6 eV for each Eu atom beyond its usual error, in our test against measurement.", "r²SCAN can choose the wrong magnetic order in a metal."], "caution": "Some of these results are doubtful; see the notes after them.", "values": {"sites": {"Ca": {"Vzz_1e21_V_per_m2": -0.91, "asymmetry": 0.55, "isotope": "43Ca", "quadrupole_coupling_size_MHz": 0.896, "highest_NQR_line_MHz": 0.186}, "Eu": {"Vzz_1e21_V_per_m2": null}, "Sb": {"Vzz_1e21_V_per_m2": -2.12, "asymmetry": 0.69, "Vzz_axis": "at 14° to its shortest bond (to O)", "isotope": "121Sb", "quadrupole_coupling_size_MHz": 27.8, "highest_NQR_line_MHz": 7.75}, "O1": {"Vzz_1e21_V_per_m2": 6.9, "asymmetry": 0.18, "isotope": "17O", "quadrupole_coupling_size_MHz": 4.27, "highest_NQR_line_MHz": 1.27}, "O2": {"Vzz_1e21_V_per_m2": 6.63, "asymmetry": 0.4, "isotope": "17O", "quadrupole_coupling_size_MHz": 4.1, "highest_NQR_line_MHz": 1.2}, "O3": {"Vzz_1e21_V_per_m2": 6.85, "asymmetry": 0.44, "isotope": "17O", "quadrupole_coupling_size_MHz": 4.24, "highest_NQR_line_MHz": 1.23}}}, "structure": {"cell": {"a": 5.675, "b": 5.908, "c": 9.959, "beta": 124.93}, "sites": [["Ca", "2a", 0, 0, 0], ["Eu", "4e", 0.2615, 0.0537, 0.7475], ["Sb", "2d", 0.5, 0, 0.5], ["O", "4e", 0.1601, 0.0469, 0.2699], ["O", "4e", 0.2655, 0.6806, 0.0509], ["O", "4e", 0.3888, 0.2191, 0.0637]], "relaxed_in": "r²SCAN", "starting_structure": "a guess, made by putting other elements into another crystal's structure, and relaxing or resizing it with learned potentials"}, "ground_state": {"method": "r²SCAN", "program": "dft", "energy_above_hull_meV_per_atom": 0, "magnetic_order": "antiferromagnetic", "kind_of_order_is_decided_in_this_method": false}, "notes_on_the_results": {"notes": ["In 10²¹ V/m², Vzz comes out as −14.5 (asymmetry 0.30) at Eu. That isn't given as a value, since the f shell isn't half full, and this calculation can't be relied on for which of its orbitals are filled.", "By Löwdin's projections, Sb's p orbital along the axis of Vzz holds 0.60 electrons, and the two across it 0.60 each on average. These counts move charge from anions to cations, so they compare only between sites with like neighbours, and to about 0.03 electron. In our tests an imbalance of under 0.2 electron followed the gradient poorly.", "At Ca, O1, O2 and O3, a coarser mesh of k-points may change the gradient by up to a quarter, or by 0.04 × 10²¹ V/m² where it is small.", "The remaining notes are on the crystal's structure and ground state.", "Its Eu has a moment of about 6 μB, which marks it as trivalent, or nearly so. The real trivalent ion has no moment in its ground state, since its orbital moment, which is left out here, cancels its spin. r²SCAN also puts its one empty majority-spin 4f level at or just above the Fermi level, which closes any real gap or makes it far too narrow.", "The magnetic order is undecided, since the lowest states are too close to rank with confidence.", "r²SCAN puts europium's filled 4f states too high, which often closes a gap. In that functional the crystal's electrons nearly fill whole bands, so the real one may well be a semiconductor."]}, "run_times": {"this_property": ["r²SCAN single point with electric field gradients, 2 runs (20 atoms, spin-polarised): 3.2 min (336 k-points) and 4.7 min (672 k-points) on 16 vCPUs (AMD EPYC).", "r²SCAN single point (20 atoms, 336 k-points, spin-polarised): 14 min on 16 vCPUs (Intel Xeon).", "Together these used 5.9 vCPU-hours."]}}